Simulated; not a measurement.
{"formula": "CeFeSiN", "space_group": "P4/nmm", "property": "magnetic ground state among collinear orders", "method": {"name": "r²SCAN", "program": "dft", "known_error": "On compounds of Ce, Yb and the actinides in our tests, it told rightly whether a magnet has a net moment or is an antiferromagnet in 29 of 41, and gave moments to 30 of 43 that have no magnetic order. Its competing phases and elements may have used any of our builds. Put on one zero, their energies agreed within 0.13 meV per atom in nine of ten, but about one magnetic run in fifty ended in another state."}, "notes": ["The moments are spins alone, and a site's is that within a sphere whose radius is about 0.4 of its atom's shortest bond.", "The polarisation is averaged over about 0.1 eV.", "Moments that are too large can reverse the polarisation's sign, as they do in iron.", "r²SCAN leaves the 4f electron of trivalent Ce at the Fermi level, which can make an insulator a metal. A partly filled 4f shell has several states in r²SCAN, and a calculation can end in one that is up to 0.1 eV per atom above the lowest.", "In our tests r²SCAN made most magnetic metals' net moments too large, a few by over half. A weak moment can be several times too large, and even a large one may not be real.", "The moment on Ce is the spin alone, without the orbital moment, which opposes the spin and is usually larger."], "caution": "Some of these results are doubtful; see the notes after them.", "values": {"magnetic_order": "ferromagnetic", "kind_of_order_is_decided_in_this_method": true, "net_moment_μB_per_formula_unit": 2.9, "magnetisation_T": 0.57, "site_moments_μB": {"Ce": 0.74, "Fe": 2.26, "Si": -0.04, "N": -0.05}, "spin_polarisation_at_fermi_level_percent": 85, "list_of_orders": [{"order": "parallel spins", "energy_meV_per_magnetic_atom": 0}, {"order": "spins opposed in none of the Fe–Fe pairs at 2.64 Å, 1/4 of the Ce–Ce pairs at 3.73 Å and half of the Ce–Fe pairs at 3.50 Å", "energy_meV_per_magnetic_atom": 8.1}, {"order": "Ce opposed to Fe (spins opposed in none of the Fe–Fe pairs at 2.64 Å, none of the Ce–Ce pairs at 3.73 Å and all of the Ce–Fe pairs at 3.50 Å)", "energy_meV_per_magnetic_atom": 8.4}, {"order": "spins opposed in all of the Fe–Fe pairs at 2.64 Å, none of the Ce–Ce pairs at 3.73 Å and half of the Ce–Fe pairs at 3.50 Å", "energy_meV_per_magnetic_atom": 114}]}, "structure": {"origin_choice": 2, "cell": {"a": 3.734, "c": 8.538}, "sites": [["Ce", "2c", 0.25, 0.25, 0.3461], ["Fe", "2a", 0.75, 0.25, 0], ["Si", "2c", 0.25, 0.25, 0.8362], ["N", "2c", 0.25, 0.25, 0.6281]], "relaxed_in": "r²SCAN", "starting_structure": "a calculated one from the Alexandria database"}, "ground_state": {"method": "r²SCAN", "program": "dft", "energy_above_hull_meV_per_atom": 0}, "notes_on_the_results": {"notes": ["By their coarse meshes of k-points, the list's energies can be several meV off.", "This is the lowest state found from 18 collinear starts. The list's distances and energies, per Ce or Fe atom, are from rougher runs with fewer k-points, on the structure relaxed from parallel spins. With the two compared states relaxed and with the full k-points, the best other state (spins opposed in none of the Fe–Fe pairs at 2.64 Å, half of Ce–Ce at 3.73 Å and none of Ce–Fe at 3.50 Å) lies 6.9 meV per Ce or Fe atom higher. The list leaves out further states, from +10.1 up."]}}